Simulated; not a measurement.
{"property": "binding energies and charge levels of a defect pair", "host": "bulk 2H-WS₂", "formula": "WS2", "space_group": "P6_3/mmc", "defect": "Mo on a site of W next to O on a site of S", "symbol": "Mo_W–O_S", "method": "The defects' values and the gaps are calculated by DFT, and not measured. The main ones are the hybrid HSE06's, with r²SCAN's beside them where those were obtained. The program is the DFT code, a plane-wave PAW code, at 420 eV, with one mean-value k-point in each supercell. In every functional the cell is held at the measured lattice, and the host's sites and the distances between them are r²SCAN's. At each charge r²SCAN relaxed many starts in the small cell (sites, bonds made or broken, spins and random moves), and the best of those in the main cell. HSE06 then relaxed the best few at the charges that might be stable, with further starts where a carrier might settle on one atom. Charged cells have Kumagai and Oba's correction (Phys. Rev. B 89, 195205), by our own code, with the static permittivity. Band edges are the perfect crystal's in the same functional, a hybrid's from a coarse mesh plus r²SCAN's change to a fine one, and they aren't shifted to the measured gap. As a check of the size, r²SCAN's lowest structures were relaxed again in the large cell. There is no spin–orbit coupling, dispersion term or vibrational energy. Each run's spin is collinear and fixed. Open shells with no net spin were tried only on dangling bonds in a covalent crystal, or where some moments had turned over by themselves. Holes on separate anions were mostly tried only with parallel spins, so their net spin is undecided.", "known_error": "Against 60 measured levels of pairs, most of them in Si and none a deep one in an oxide, this method's HSE06 missed by 0.09 eV on average and by at most 0.42, so close levels or spins may be in the wrong order, and 14 of the 60 came out metastable or at or beyond a band's edge. Against 18 measured binding energies HSE06 missed by 0.21 eV on average and by at most 0.74, nearly always binding too strongly. Other functionals' values weren't checked against measurements. Levels in wide-gap oxides and nitrides are probably less sure, since they move with the share of exact exchange. The large cell moved about 95% of r²SCAN's levels and bindings by 0.09 eV or less, though it tends to move a layered host's further. Searching 61 defects again, with three times the random moves, found a lower state in HSE06 for 5 of them, by 0.2 to 0.5 eV, and at 7 of 183 stable charges.", "definitions": "The two parts are nearest neighbours of their kinds of site, and an interstitial lies beside its partner or on an atom beside it. A binding energy is the separate parts' energy less the pair's, so it's positive where they attract. At a fixed charge the parts share it in the cheapest way that their counted states allow, which may leave a hole (h⁺) or an electron (e⁻) to the crystal. At a given Fermi level each has its own stable charge, and electrons come and go at that level. A neutral defect is the lowest of its neutral state and its charged ones with their carriers given to the crystal, at the band's edge or self-trapped. Each charge has the lowest sites, shape and spin that were found for it, so a level may join states on unlike sites. Levels are thermodynamic. Stable charges, structures and unlabelled values are HSE06's. A level at or just beyond an edge is of a localised state, and may lie inside the real gap, above all where HSE06's is too narrow. Another functional's values are for the same charges, from its own valence band, and may lie outside its own gap. They're left out where no such state was obtained in it, or its lowest isn't counted. A state isn't counted if a carrier has over 30% of its weight spread on the far half of the atoms, so shallow, hydrogen-like levels are missing, and such a donor or acceptor shows as charged across the gap. Nor is one in which the host breaks down at an extreme charge, by joining its anions with more holes than the parts bring or by further atoms leaving their sites, though most that have a milder charge's shape do count, as do most pairs with v_O at +2. Such states weren't searched in full. A state's energy is its cell's less the perfect cell's, with its electrons exchanged at the valence band's top and no reservoir for its atoms. Its nearest atoms are in Å from its middle. An atom's moment is the spin in its share of the cell, which can be a neighbour's dangling bond's. A small v is a vacancy.", "notes_with_values_in_HSE06_unless_they_name_another_method": [], "band_gap_eV": {"HSE06": 1.51, "r2SCAN": 1.09}, "binding_energies": {"at_fixed_charge": [{"reaction": "Mo_W(0) + O_S(0) → Mo_W–O_S(0)", "binding_eV": {"HSE06": -0.05, "r2SCAN": -0.04, "r2SCAN_in_the_large_cell": -0.04}}], "by_fermi_level_in_HSE06": [{"fermi_level": "the valence band's top", "reaction": "Mo_W(0) + O_S(0) → Mo_W–O_S(0)", "binding_eV": {"HSE06": -0.05}}, {"fermi_level": "mid-gap", "reaction": "Mo_W(0) + O_S(0) → Mo_W–O_S(0)", "binding_eV": {"HSE06": -0.05}}, {"fermi_level": "the conduction band's bottom", "reaction": "Mo_W(0) + O_S(0) → Mo_W–O_S(0)", "binding_eV": {"HSE06": -0.05}}], "between_neutral_defects_in_HSE06": {"binding_eV": {"HSE06": -0.05}, "with_their_carriers_in_the_crystal": []}, "further_apart_in_r2SCAN": {"charge": 0, "about": "Some pairings beyond nearest neighbours, on the nearest pair's kinds of site, each relaxed once at its spin, with no search. A negative energy means that it's bound more strongly.", "pairings": [{"sites_apart_Å": 3.96, "energy_above_the_nearest_pair_eV": {"r2SCAN": -0.04}}, {"sites_apart_Å": 4.6, "energy_above_the_nearest_pair_eV": {"r2SCAN": -0.04}}, {"sites_apart_Å": 5.06, "energy_above_the_nearest_pair_eV": {"r2SCAN": -0.05}}]}}, "stable_charges_in_HSE06": [0], "charge_transition_levels": [], "parts_alone": {"Mo_W": {"stable_charges_in_HSE06": [0], "charge_transition_levels": []}, "O_S": {"stable_charges_in_HSE06": [0], "charge_transition_levels": []}}, "states": [{"method": "HSE06", "charge": 0, "stable_for_fermi_levels_eV": [0.0, 1.51], "net_spin_μB": 0, "structure": "One Mo lies on a 6-fold site of W, with 1 O at 2.08 Å, 5 S at 2.38 to 2.40 Å and 2 W at 3.03 Å. One O lies 0.52 Å from a 3-fold site of S, with 2 W at 2.04 Å and 1 Mo at 2.08 Å. Those two atoms are 2.08 Å apart.", "energy_eV": {"HSE06": 5764.297}, "of_which_Kumagai_Oba_correction_eV": 0, "nearest_atoms": ["Mo 0.77 -0.44 0.54", "O -0.77 0.44 -0.54", "W -2.26 -0.44 0.54", "W -0.75 2.18 0.54", "S 2.40 0.42 2.05", "S 0.84 -2.28 2.06", "S -0.75 0.43 2.17", "S 2.35 0.43 -1.04", "S 0.80 -2.25 -1.04", "S -3.85 0.43 -1.04", "S -2.30 3.12 -1.04", "S -2.29 -2.24 -1.04", "S 0.79 3.11 -1.04", "W -0.74 -3.19 0.51", "W 2.40 2.24 0.50", "W 3.96 -0.47 0.49", "W 2.40 -3.20 0.49"]}], "search": {"charges_tried": [-2, -1, 0, 1, 2], "r2SCAN_relaxations_in_the_small_cell": 230, "r2SCAN_relaxations_in_the_main_cell": 5, "HSE06_relaxations": 1}, "host_crystal": {"lattice": "measured (Schutte et al., Journal of Solid State Chemistry, 1987, doi:10.1016/0022-4596(87)90057-0), with the atoms relaxed in r²SCAN", "primitive_cell_Å": ["3.1530 0.0000 0.0000", "-1.5765 2.7306 0.0000", "0.0000 0.0000 12.3230"], "atoms_Å": ["W 0.0000 1.8204 3.0808", "W 1.5765 0.9102 9.2423", "S 0.0000 1.8204 7.6779", "S 1.5765 0.9102 4.6451", "S 1.5765 0.9102 1.5164", "S 0.0000 1.8204 10.8066"], "static_permittivity_in_r2SCAN_xx_yy_zz": [13.4, 13.4, 5.8], "supercells": {"small": {"atoms": 72, "nearest_image_Å": 10.9}, "main": {"atoms": 120, "nearest_image_Å": 12.6, "matrix": [[0, -4, 0], [1, 0, 1], [-5, -3, 0]], "k_point": [0.23, 0.27, 0.25]}, "large": {"atoms": 240, "nearest_image_Å": 17.6}}}, "run_times": ["search of many r²SCAN relaxations, four at a time, in the small cell, 7 runs (72 atoms): 797 to 1,924 s each on 16 vCPUs (AMD EPYC).", "r²SCAN relaxation, in the main cell, 12 runs: 48 to 141 s each on 8 vCPUs (AMD EPYC, Intel Xeon).", "HSE06 band edges, in the primitive cell (6 atoms): 13 s on 32 vCPUs (AMD EPYC).", "r²SCAN band edges, in the primitive cell, 2 runs (6 atoms): 6 to 11 s each on 32 vCPUs (AMD EPYC).", "HSE06 relaxation, in the main cell, 2 runs: 6 to 7 s each on one H100.", "r²SCAN relaxation, in the large cell, 2 runs: 4 to 5 s each on one H100."]}